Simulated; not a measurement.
{"material": "amorphous SiO₂/largely crystalline HfO₂ with an oxide layer of 50% Ge and 50% Ra", "family": "dipole layers between amorphous silica and largely crystalline hafnia", "design": {"dopant": "Ra", "codopant": "Ge", "share": 50}, "added_cations_1e14_per_cm2": {"Ge": 3.63, "Ra": 3.63}, "method": "Learned potentials made this structure. NEP89 quenched the two films, and PET-MAD relaxed them, and then, with every mass set to 25 u, melted the middle of the stack at 5000 K, held it at 3200 K for 4.5 ps, cooled it to 1400 K in 9 ps and then to 100 K, and relaxed it. r²SCAN at 500 eV (PAW, Γ point, dipole correction) then relaxed it for up to 12 steps, towards 0.12 eV/Å. Atoms tagged 0 stayed where the potentials put them, and those tagged 2 moved as one body. The undoped stacks' and crystalline oxides' values were calculated beforehand in the DFT code, with the same PAW files. A threshold shift is the vacuum step of a blank, which is the same stack with a layer of HfO₂, less this stack's.", "check_against_measurements": "This method missed its check: for six elements, differences between mean shifts were 0.32 V off, where 0.25 was allowed and predicting no change gives 0.44. That supports a large change's direction, and not its size. The other quantities are unchecked. No measured shift was compared for Ge. No measured shift was compared for Ra.", "limits": "There is no silicon channel, gate metal or fixed charge, and the layer was put at the interface by hand. The potentials have no explicit long-range electrostatics. PET-MAD's energies favour large dipoles more than r²SCAN's do, so it probably exaggerates differences between layers. The slab's free faces can set its gap. The melt's height is fixed by an assumed volume for each oxide, which the added thickness mostly repeats.", "note": "This is one small glass. Its step scatters from glass to glass by 0.6 to 1.2 V, depending on the layer, so only the mean of many is a prediction. A state's shares are as the DFT code divides it among the atoms, and another division would give other shares.", "zero_of_the_shifts": "The blank only adds HfO₂ to HfO₂, which should shift nothing, yet its vacuum step lies 0.26 ± 0.05 V from that of the stack with no layer, for an unknown cause. So the zero of these shifts is unsure by about that much, and those from the blank were mostly more negative than the measured ones.", "threshold_shift_of_all_cells_V": {"mean": -0.895, "standard_error": 0.082, "cells": 118, "mean_from_the_stack_with_no_layer": -0.644}, "r2SCAN": {"vacuum_step_hafnia_less_silica_eV": 0.369, "slab_gap_eV": 1.899, "highest_filled_state_shares": {"O": 0.95, "Si": 0.0, "Hf": 0.04, "Ra": 0.0, "Ge": 0.0}, "lowest_empty_state_shares": {"O": 0.57, "Si": 0.03, "Hf": 0.01, "Ra": 0.0, "Ge": 0.38}, "threshold_shift_V": -2.029, "largest_force_left_eV_per_angstrom": 1.967, "dopants": {"Ge": {"effective_coordination_number": 3.92, "oxygen_bond_angstrom": 1.769, "share_of_its_oxygens_on_Si": 0.12, "share_of_its_oxygens_on_Hf": 0.81}, "Ra": {"effective_coordination_number": 5.17, "oxygen_bond_angstrom": 2.777, "share_of_its_oxygens_on_Si": 0.15, "share_of_its_oxygens_on_Hf": 0.8}}, "Si_O_Si_bridges": 46, "oxygens_on_one_Si": 4, "O_O_bonds": 0}, "structure_from_the_learned_potentials": {"cell_angstrom": [10.5, 10.5, 30.0], "elements": "O O O O O O Si O O O O Si O Si O O O O O O Si Si O O O Si O O Si Si O O Si O O O Si Si O O O Si O Si O Si O O O O O Si Si Si O O Si Si O Si O Si O Si O O O Si O O O Si O Hf Hf O O Hf O Hf Hf O O Hf O O Hf O O O O O Hf Hf Hf O O O O O O Hf O Hf O O O Hf O Hf O Hf Hf Hf O O Hf O O O O O O Hf O O O O O O O O Hf O O O Hf Hf O O Hf Hf O O O Ra Ge O O Ge O O O Ra Ra O O Ge O Ge Ra O O O", "tags": "01110010100100101010101110010100001011001011010001100111001001001101110112221122112222222111111122212222122211122111112121111222112112212122211111111111111111111111", "positions_angstrom": [[5.513, 0.102, 5.752], [9.791, 0.589, 10.075], [8.117, 3.054, 15.102], [5.034, 6.022, 13.03], [1.048, 9.253, 6.515], [4.401, 6.578, 8.64], [4.33, 3.59, 9.859], [0.268, 1.223, 5.71], [7.386, 2.41, 10.589], [9.171, 1.807, 7.696], [7.974, 6.078, 5.582], [4.445, 2.076, 12.492], [6.774, 4.021, 6.561], [9.333, 6.546, 8.324], [8.147, 0.125, 12.057], [2.059, 8.61, 8.829], [9.816, 8.742, 11.447], [5.366, 3.629, 8.642], [9.529, 6.628, 9.939], [2.837, 3.448, 9.202], [5.129, 7.66, 9.595], [8.251, 4.642, 6.361], [3.928, 5.191, 15.367], [6.139, 6.963, 10.689], [4.239, 3.439, 13.362], [6.03, 10.327, 8.766], [4.247, 4.987, 6.598], [6.288, 0.076, 10.326], [10.263, 1.562, 8.849], [2.425, 8.543, 10.376], [8.074, 7.434, 7.769], [4.642, 2.486, 6.343], [9.298, 1.867, 6.076], [9.106, 3.44, 5.639], [0.312, 0.455, 12.582], [2.879, 0.58, 6.25], [6.978, 1.098, 11.402], [1.003, 5.05, 12.725], [4.71, 0.629, 8.225], [7.489, 8.835, 5.655], [3.294, 0.957, 12.857], [4.408, 0.924, 6.635], [1.489, 7.363, 10.93], [1.889, 0.71, 12.043], [7.22, 0.104, 7.712], [3.906, 5.049, 13.79], [5.75, 8.758, 8.528], [9.016, 5.047, 7.75], [2.831, 7.26, 6.694], [1.304, 4.519, 11.203], [1.752, 2.001, 11.126], [1.318, 0.357, 6.631], [1.547, 7.996, 7.421], [1.544, 3.298, 10.206], [0.456, 3.984, 13.786], [2.457, 5.573, 13.242], [7.268, 7.373, 6.336], [4.265, 6.544, 7.018], [4.011, 8.318, 10.576], [5.257, 3.793, 7.03], [1.049, 0.831, 8.168], [5.761, 5.637, 11.607], [5.643, 7.14, 6.376], [7.098, 10.354, 6.1], [4.465, 2.351, 10.896], [2.096, 9.901, 11.147], [0.276, 7.023, 7.704], [9.668, 10.351, 11.517], [4.577, 4.89, 10.78], [0.205, 3.034, 9.348], [8.124, 0.929, 5.438], [10.391, 7.238, 11.194], [5.621, 0.656, 18.637], [0.519, 2.035, 24.131], [0.52, 7.29, 24.129], [5.772, 3.188, 24.553], [3.988, 9.004, 18.364], [8.012, 1.388, 16.64], [9.273, 8.439, 24.554], [9.27, 9.874, 23.025], [0.393, 3.634, 17.654], [10.095, 2.119, 16.49], [2.264, 8.437, 24.555], [7.519, 7.291, 24.134], [7.519, 0.785, 22.545], [4.019, 0.785, 22.542], [2.27, 4.624, 23.032], [5.77, 8.439, 24.562], [9.27, 5.997, 24.503], [7.2, 5.862, 16.089], [7.47, 5.792, 18.8], [8.315, 0.378, 18.316], [7.167, 0.413, 20.114], [1.626, 0.654, 16.493], [9.727, 9.396, 19.009], [9.19, 5.151, 20.821], [7.523, 3.512, 22.738], [4.02, 6.036, 22.547], [0.523, 6.028, 22.55], [9.798, 4.933, 16.55], [0.521, 3.502, 22.74], [4.019, 7.287, 24.134], [5.767, 0.747, 24.499], [2.268, 9.872, 23.024], [8.981, 2.579, 12.629], [0.52, 8.752, 22.731], [2.272, 5.995, 24.504], [5.771, 4.628, 23.028], [3.599, 0.216, 16.451], [4.084, 5.554, 20.31], [5.313, 7.258, 20.44], [5.769, 9.876, 23.03], [9.273, 4.626, 23.031], [8.053, 3.884, 19.584], [9.07, 10.155, 20.761], [8.964, 0.314, 15.142], [3.936, 8.844, 20.314], [0.863, 9.31, 15.69], [2.268, 3.184, 24.56], [5.672, 9.842, 20.951], [4.02, 3.51, 22.743], [8.646, 8.203, 14.448], [2.315, 4.62, 20.934], [7.198, 6.722, 20.569], [0.75, 10.448, 18.272], [9.268, 0.745, 24.498], [4.02, 8.759, 22.745], [0.519, 0.778, 22.546], [7.136, 2.339, 20.236], [2.06, 2.481, 17.547], [7.518, 6.038, 22.55], [7.569, 3.347, 17.56], [7.456, 7.412, 17.422], [9.27, 3.187, 24.558], [5.768, 5.997, 24.502], [7.673, 8.289, 19.304], [7.52, 2.041, 24.127], [0.782, 6.089, 20.363], [7.519, 8.759, 22.743], [2.268, 0.742, 24.496], [4.019, 2.037, 24.128], [10.08, 2.265, 14.311], [2.684, 7.123, 20.203], [4.112, 5.234, 18.426], [5.91, 1.312, 12.661], [1.696, 1.748, 20.298], [5.08, 10.125, 17.32], [9.856, 3.067, 19.205], [2.4, 9.889, 20.933], [8.175, 4.44, 16.183], [10.47, 7.703, 19.678], [1.364, 1.481, 14.729], [1.103, 5.289, 18.573], [4.598, 3.209, 16.954], [6.379, 9.124, 13.968], [5.988, 8.57, 16.759], [6.023, 4.858, 20.838], [9.65, 9.144, 15.444], [7.037, 4.748, 11.986], [8.44, 3.709, 11.378], [2.57, 7.033, 17.015], [9.159, 8.474, 17.096], [6.256, 0.587, 16.087], [10.381, 6.237, 12.477]]}, "structure_after_r2SCAN": {"cell_angstrom": [10.5, 10.5, 30.0], "elements": "O O O O O O Si O O O O Si O Si O O O O O O Si Si O O O Si O O Si Si O O Si O O O Si Si O O O Si O Si O Si O O O O O Si Si Si O O Si Si O Si O Si O Si O O O Si O O O Si O Hf Hf O O Hf O Hf Hf O O Hf O O Hf O O O O O Hf Hf Hf O O O O O O Hf O Hf O O O Hf O Hf O Hf Hf Hf O O Hf O O O O O O Hf O O O O O O O O Hf O O O Hf Hf O O Hf Hf O O O Ra Ge O O Ge O O O Ra Ra O O Ge O Ge Ra O O O", "tags": "01110010100100101010101110010100001011001011010001100111001001001101110112221122112222222111111122212222122211122111112121111222112112212122211111111111111111111111", "positions_angstrom": [[5.513, 0.102, 5.752], [9.721, 0.64, 10.063], [8.228, 3.489, 14.718], [5.171, 6.025, 12.998], [1.048, 9.253, 6.515], [4.401, 6.578, 8.64], [4.334, 3.555, 9.859], [0.268, 1.223, 5.71], [7.249, 2.575, 10.878], [9.171, 1.807, 7.696], [7.974, 6.078, 5.582], [4.404, 2.093, 12.511], [6.774, 4.021, 6.561], [9.333, 6.546, 8.324], [8.154, 0.284, 12.099], [2.059, 8.61, 8.829], [9.647, 8.788, 11.264], [5.366, 3.629, 8.642], [9.533, 6.597, 9.928], [2.837, 3.448, 9.202], [5.078, 7.698, 9.583], [8.251, 4.642, 6.361], [3.87, 5.399, 15.236], [6.134, 7.032, 10.632], [4.258, 3.505, 13.306], [6.03, 10.327, 8.766], [4.247, 4.987, 6.598], [6.323, 0.147, 10.297], [10.263, 1.562, 8.849], [2.393, 8.675, 10.384], [8.074, 7.434, 7.769], [4.642, 2.486, 6.343], [9.298, 1.867, 6.076], [9.106, 3.44, 5.639], [0.292, 0.407, 12.546], [2.879, 0.58, 6.25], [6.888, 1.091, 11.467], [1.073, 5.189, 12.639], [4.71, 0.629, 8.225], [7.489, 8.835, 5.655], [3.323, 0.932, 12.834], [4.408, 0.924, 6.635], [1.427, 7.555, 10.996], [1.863, 0.79, 12.11], [7.22, 0.104, 7.712], [3.912, 5.141, 13.692], [5.75, 8.758, 8.528], [9.016, 5.047, 7.75], [2.831, 7.26, 6.694], [1.226, 4.661, 11.074], [1.729, 2.171, 11.302], [1.318, 0.357, 6.631], [1.547, 7.996, 7.421], [1.525, 3.346, 10.226], [0.68, 4.192, 13.808], [2.593, 5.723, 12.923], [7.268, 7.373, 6.336], [4.265, 6.544, 7.018], [3.974, 8.363, 10.561], [5.257, 3.793, 7.03], [1.049, 0.831, 8.168], [5.812, 5.732, 11.559], [5.643, 7.14, 6.376], [7.098, 10.354, 6.1], [4.458, 2.319, 10.89], [2.109, 10.103, 11.023], [0.276, 7.023, 7.704], [9.631, 10.383, 11.504], [4.736, 4.832, 10.776], [0.22, 3.024, 9.338], [8.124, 0.929, 5.438], [10.333, 7.313, 11.18], [6.458, 1.022, 18.17], [1.065, 2.464, 23.959], [1.066, 7.719, 23.957], [6.318, 3.617, 24.381], [4.51, 9.559, 18.258], [8.146, 1.657, 16.647], [9.82, 8.869, 24.382], [9.817, 10.304, 22.853], [0.725, 4.034, 17.383], [10.172, 2.582, 16.29], [2.811, 8.867, 24.383], [8.065, 7.72, 23.962], [8.065, 1.215, 22.373], [4.565, 1.215, 22.37], [2.816, 5.053, 22.86], [6.316, 8.868, 24.39], [9.816, 6.426, 24.331], [7.506, 6.254, 15.878], [7.952, 6.153, 18.627], [8.891, 0.698, 18.167], [7.768, 0.781, 19.999], [2.083, 0.891, 16.34], [10.222, 9.705, 18.826], [9.701, 5.533, 20.628], [8.069, 3.941, 22.566], [4.566, 6.466, 22.375], [1.069, 6.458, 22.378], [10.022, 5.299, 16.356], [1.067, 3.932, 22.568], [4.565, 7.717, 23.962], [6.313, 1.177, 24.327], [2.815, 10.302, 22.852], [9.539, 2.826, 12.323], [1.066, 9.182, 22.559], [2.818, 6.425, 24.332], [6.317, 5.058, 22.856], [4.019, 0.53, 16.246], [4.617, 5.959, 20.145], [5.857, 7.667, 20.273], [6.315, 10.305, 22.858], [9.82, 5.055, 22.859], [8.472, 4.264, 19.406], [9.648, 10.52, 20.584], [9.265, 0.626, 15.093], [4.444, 9.254, 20.168], [1.267, 9.606, 15.482], [2.814, 3.614, 24.388], [6.2, 10.3, 20.742], [4.566, 3.94, 22.571], [9.195, 8.591, 14.088], [2.843, 5.032, 20.747], [7.726, 7.107, 20.43], [1.244, 10.735, 18.05], [9.815, 1.174, 24.326], [4.567, 9.188, 22.573], [1.065, 1.208, 22.374], [7.584, 2.697, 20.038], [2.305, 2.776, 17.199], [8.065, 6.467, 22.378], [7.836, 3.692, 17.339], [7.882, 7.715, 17.311], [9.816, 3.616, 24.386], [6.314, 6.426, 24.33], [8.21, 8.656, 19.15], [8.066, 2.471, 23.955], [1.285, 6.417, 20.177], [8.065, 9.189, 22.571], [2.814, 1.172, 24.324], [4.565, 2.467, 23.956], [10.308, 2.42, 14.322], [3.221, 7.513, 19.94], [4.632, 5.579, 18.287], [5.865, 1.319, 12.714], [2.007, 2.167, 20.159], [5.557, 10.456, 17.06], [10.232, 3.46, 18.947], [2.93, 10.306, 20.768], [8.419, 4.766, 15.958], [11.024, 8.027, 19.427], [1.553, 1.641, 14.499], [1.506, 5.597, 18.376], [4.88, 3.536, 16.76], [6.696, 9.05, 13.976], [6.352, 8.794, 16.632], [6.59, 5.257, 20.666], [10.047, 9.484, 15.252], [7.333, 5.136, 11.856], [8.096, 3.626, 11.959], [3.028, 7.424, 17.061], [9.529, 8.797, 16.862], [6.598, 0.714, 15.67], [10.351, 6.296, 12.438]]}, "run_times": ["melt and quench of 2 cells with the learned potential PET-MAD, 64 runs (164 atoms): 2,034 to 4,594 s each on 4 vCPUs (AMD EPYC, Intel Xeon).", "r²SCAN relaxation, 128 runs (164 atoms): 271 to 3,019 s each on 16 vCPUs (AMD EPYC, Intel Xeon).", "HSE06 single point, 4 runs (164 atoms): 438 to 837 s each on 16 vCPUs (AMD EPYC, Intel Xeon)."]}